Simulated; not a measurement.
{"formula": "Nb2NiS5", "space_group": "Cmcm", "property": "relaxed structure and formation energy", "method": {"name": "r²SCAN+rVV10", "program": "dft", "known_error": "On layered crystals in our tests, it missed measured formation enthalpies by 0.08 eV per atom and volumes by 1.9% on average. Its competing phases and elements may have used any of our builds. Put on one zero, their energies agreed within 0.13 meV per atom in nine of ten, but about one magnetic run in fifty ended in another state."}, "notes": ["A learned potential took the relaxation's first steps, and DFT finished it. No distortion of lower symmetry was looked for, except any that an order of spins or orbitals brings, so the crystal may be unstable against one.", "The hull is built from a list of measured and predicted phases of these elements, in the same method. Most of those were relaxed by a learned potential and then loosely by DFT, which in a few left the potential's cell as it was.", "In our tests the cohesive energies of 22 transition metals missed by 0.4 eV per atom on average, and a compound carries its elements' errors in proportion.", "A label such as S1 counts that element's sites, in the structure's order.", "The formation energy is relative to ferromagnetic fcc Ni, bcc Nb and orthorhombic S₈."], "caution": "Some of these results are doubtful; see the notes after them.", "structure": {"cell": {"a": 3.414, "b": 12.135, "c": 15.207}, "sites": [["Ni", "4c", 0, 0.2039, 0.25], ["Nb", "8f", 0, 0.274, 0.609], ["S", "4c", 0, 0.8231, 0.25], ["S", "8f", 0, 0.0883, 0.139], ["S", "8f", 0, 0.3547, 0.0474]], "relaxed_in": "r²SCAN+rVV10", "before_relaxation": {"source": "a calculated one, made by putting other elements into a structure from the Materials Project or the Crystallography Open Database and relaxing it with the learned potential PET-OMat", "space_group": "Cmcm", "cell": {"a": 3.417, "b": 13.315, "c": 15.166}, "sites": [["Ni", "4c", 0, 0.2083, 0.25], ["Nb", "8f", 0, 0.2729, 0.607], ["S", "4c", 0, 0.8199, 0.25], ["S", "8f", 0, 0.1002, 0.1389], ["S", "8f", 0, 0.3488, 0.0483]]}}, "values": {"formation_energy_eV_per_atom": -1.041, "energy_above_hull_meV_per_atom": 43, "cohesive_energy_eV_per_atom": 5.27, "band_gap_eV": 0.0, "states_at_fermi_level_per_eV_per_atom": 0.14, "unenhanced_sommerfeld_coefficient_mJ_per_K2_per_mol_of_atoms": 0.33, "density_g_per_cm3": 4.27, "volume_Å3_per_atom": 19.69, "magnetic_order": "none", "dimensions_of_bonding": 2, "is_polar": false, "nearest_neighbours_Å": {"Ni–S": 2.19, "Nb–S": 2.43}, "neighbours": {"Ni": "4 S (2 at 2.19 and 2 at 2.24 Å) and 4 Nb at 2.75 Å [NiS₄ tetrahedron, angles 99 to 114°]", "Nb": "6 S at 2.43 to 2.57 Å and 2 Ni at 2.75 Å [NbS₆ octahedron, angles 84 to 100°]", "S1": "2 Ni at 2.24 Å and 2 Nb at 2.45 Å", "S2": "1 Ni at 2.19 Å and 2 Nb at 2.43 Å", "S3": "3 Nb (2 at 2.50 and 1 at 2.57 Å)"}, "shortest_distances_of_other_pairs_Å": {"Ni–Ni": 3.41, "Nb–Nb": 3.41}, "lowest_mixture_of_other_formulas": [{"formula": "NiNb4S8", "space_group": "P6_3/mmc", "share_of_atoms": 0.58, "formation_energy_eV_per_atom": -1.228, "structure_is_from": "the Materials Project"}, {"formula": "Nb2Ni3S8", "space_group": "Pbam", "share_of_atoms": 0.348, "formation_energy_eV_per_atom": -0.867, "structure_is_by_analogy": true}, {"formula": "NbS3", "space_group": "P2_1/m", "share_of_atoms": 0.071, "formation_energy_eV_per_atom": -0.973, "structure_is_from": "the Materials Project"}], "energy_above_that_mixture_meV_per_atom": 43}, "notes_on_the_results": {"notes": ["The states at the Fermi level are averaged over about 0.1 eV. Its bands overlap so little that this average may be what gives it most of them, so they and the Sommerfeld coefficient are only rough.", "Through its 4 S, Ni shares edges with 4 Nb, and corners with 2 Ni (Ni–S–Ni 99°). Through its 6 S, Nb shares edges with 2 Ni and 4 Nb, and a corner with 1 Nb (Nb–S–Nb 122°).", "The strongest bonds, judged by their lengths, form layers, and the shortest contact between those is S–S at 3.59 Å.", "Another structure of this formula, one built by analogy with a form of Nb₂PdS₅, in space group C2/m, lies 2 meV per atom above the crystal, which counts as a tie, and its volume is about 10% smaller.", "The relaxed crystal is itself among the listed phases, one built by analogy with a form of Ta₂NiS₅.", "No lower state came from starting with parallel or opposed spins.", "It has no gap, as the valence and conduction bands overlap, by at least 0.05 eV.", "Its bands, in r²SCAN+rVV10, touch or overlap only slightly, and that functional can close a real gap."]}, "run_times": {"relaxation_and_ground_state": ["The learned potential PET-OMat, first guess at the structure, which DFT may not use (16 atoms): 10 s on 4 vCPUs (AMD EPYC).", "r²SCAN+rVV10 single point, 4 runs (16 atoms): from 12 s (120 k-points, light settings) to 39 s (120 k-points, spin-polarised, light settings) on 4 vCPUs (Intel Xeon), summing to 1.8 min.", "r²SCAN+rVV10 single point, 5 runs (light settings): from 8 s (16 atoms, 180 k-points) to 25 s (16 atoms, 120 k-points, spin-polarised) on 16 vCPUs, summing to 91 s.", "r²SCAN+rVV10 single point (32 atoms, 90 k-points, spin-polarised, light settings): 4 s on one H100 GPU.", "r²SCAN+rVV10 relaxation, 2 runs (16 atoms, 225 k-points): 18 s (2 steps) and 28 s (8 steps) on 16 vCPUs.", "r²SCAN+rVV10 relaxation (16 atoms, 300 k-points, 2 steps): 3 s on one H100 GPU.", "r²SCAN+rVV10 single point with band energies, 2 runs (16 atoms, 160 k-points): 28 s (bands at 188 k-points) and 57 s (bands at 429 k-points) on 16 vCPUs.", "r²SCAN+rVV10 single point with band energies, 2 runs (16 atoms, 160 k-points): 17 s (bands at 10 k-points) and 38 s (bands at 58 k-points) on 4 vCPUs.", "Together these used 71 vCPU-minutes and 7 s of an H100."]}}